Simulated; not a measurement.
{"formula": "In5S7", "space_group": "C2/m", "property": "surface energy and work function", "of": {"face": "(1 0 1)", "termination": "S, with S at 0.72 Å and S at 0.97 Å beneath it as cut"}, "method": {"name": "r²SCAN on a slab", "program": "dft", "known_error": "In our r²SCAN tests, work functions were 0.2 eV too low on average and up to 0.7 (37 faces of 16 crystals), and five elements' mean surface energies within 21% of measurement; compounds' are untested."}, "notes": ["The surface stress is rough: in our test on one face of a metal, it went from 0.8 to 1.9 N/m with the mesh and the thickness.", "The cut breaks 8.7 In–S (2.69 to 2.75 Å) bonds per nm², for the two new faces together.", "The slab is bare and stoichiometric. A learned potential (PET-OMat) chose its cut and starting positions, from which r²SCAN relaxed it, with its middle held. A reconstruction may have been missed, and no other thickness was tried."], "caution": "Some of these results are doubtful; see the notes after them.", "values": {"surface_energy_J_per_m2": 0.21, "work_function_eV": 5.08, "tensile_surface_stress_averaged_over_directions_N_per_m": 0.0, "outer_atoms_move_out_from_slab_middle_A": {"S": -0.16}}, "structure": {"cell": {"a": 12.729, "b": 3.791, "c": 11.474, "beta": 97.62}, "sites": [["In", "2a", 0, 0, 0], ["In", "4i", 0.3013, 0, 0.1511], ["In", "4i", 0.375, 0, 0.5621], ["S", "2c", 0, 0, 0.5], ["S", "4i", 0.0629, 0, 0.8041], ["S", "4i", 0.2409, 0, 0.3604], ["S", "4i", 0.3467, 0, 0.93]], "relaxed_in": "r²SCAN", "starting_structure": "a calculated one from the Alexandria database", "slab": {"atoms": 36, "thickness_A": 11.9, "surface_cell": {"a": 3.79, "b": 18.23, "gamma": 90.0}}}, "ground_state": {"method": "r²SCAN", "program": "dft", "energy_above_hull_meV_per_atom": 84, "magnetic_order": "none"}, "notes_on_the_results": {"notes": ["Relaxing forms new In–S bonds of 2.89 Å in place of severed ones.", "It moves In atoms by up to 1.4 Å, so the values are of a face that has rearranged, and may no longer end as it was cut.", "The atoms of so soft a crystal can stay where the learned potential left them, with forces under the limit, so the outer atoms' moves are unsure."]}, "run_times": {"this_property": ["The learned potential PET-OMat, first guess at the structure, which DFT may not use (12 atoms): 11 s on 4 vCPUs (AMD EPYC).", "The learned potential PET-OMat, screening and relaxations of candidate slabs, 4 runs (at most 112 atoms): from 76 s (1 face) to 9.6 min (16 faces) on 16 vCPUs (AMD EPYC), summing to 15 min.", "r²SCAN relaxation in a fixed cell, 3 runs (cell with vacuum): from 21 s (12 atoms, 60 k-points, 5 steps) to 72 s (72 atoms, 12 k-points, 6 steps) on 16 vCPUs (AMD EPYC), summing to 2.3 min.", "r²SCAN single point, 6 runs: from 18 s (12 atoms, 135 k-points, cell with vacuum) to 2.1 min (12 atoms, 875 k-points) on 16 vCPUs, summing to 5.9 min.", "Together these used 6.1 vCPU-hours.", "These runs were for 3 cuts of its faces together."]}}